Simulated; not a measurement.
{"formula": "C22H16O", "space_group": "P-1", "property": "relaxed structure and formation energy", "method": {"name": "r²SCAN+rVV10", "program": "dft", "known_error": "On molecular and organic crystals with hydrogen in our tests, none with a Hubbard U, it put 14 formation energies 0.1 eV per atom below their measured enthalpies, and made volumes 5% too small, on average. Its competing phases and elements may have used any of our builds. Put on one zero, their energies agreed within 0.13 meV per atom in nine of ten, but about one magnetic run in fifty ended in another state."}, "notes": ["The hull is built from a list of measured and predicted phases of these elements, in the same method. Most of those were relaxed by a learned potential and then loosely by DFT, which in a few left the potential's cell as it was.", "The formation energy leaves out zero-point energy, which matters with so much hydrogen.", "The cohesive energy is relative to free atoms, and not to free molecules.", "An organic compound can lie far above the hull and still keep, since its bonds change only over high barriers.", "The groups are judged by their atoms' distances, and leave out bonds to metals.", "A label such as C1 counts that element's sites, in the structure's order.", "The formation energy is relative to graphite, H₂ molecules and O₂ molecules.", "Our list of phases has no other structure of this formula, so none was compared.", "In a crystal of molecules, the gap in r²SCAN+rVV10 was typically 35 to 45% narrower than by G₀W₀ in our tests."], "structure": {"cell": {"a": 6.691, "b": 10.094, "c": 11.479, "alpha": 107.86, "beta": 93.66, "gamma": 100.19}, "sites": [["C", "2i", -0.0167, 0.2255, 0.0672], ["C", "2i", 0.0437, 0.1638, 0.8549], ["C", "2i", 0.0759, 0.1499, 0.9711], ["C", "2i", 0.0809, 0.7462, 0.164], ["C", "2i", 0.1402, 0.6812, 0.9498], ["C", "2i", 0.1728, 0.6674, 0.0681], ["C", "2i", 0.2083, 0.585, 0.8438], ["C", "2i", 0.2021, 0.2471, 0.4115], ["C", "2i", 0.2129, 0.3822, 0.4047], ["C", "2i", 0.2273, 0.2294, 0.5272], ["C", "2i", 0.2439, 0.5001, 0.5121], ["C", "2i", 0.2593, 0.3451, 0.6338], ["C", "2i", 0.2641, 0.4829, 0.6292], ["C", "2i", 0.2739, 0.6065, 0.7401], ["C", "2i", 0.2543, 0.6415, 0.4986], ["C", "2i", 0.3106, 0.5745, 0.0927], ["C", "2i", 0.3177, 0.7655, 0.6113], ["C", "2i", 0.3385, 0.7475, 0.7276], ["C", "2i", 0.3747, 0.9004, 0.5992], ["C", "2i", 0.4342, 0.8658, 0.8287], ["C", "2i", 0.4643, 0.0165, 0.7003], ["C", "2i", 0.4985, 0.9975, 0.8151], ["H", "2i", 0.0101, 0.2157, 0.158], ["H", "2i", 0.1154, 0.1044, 0.7793], ["H", "2i", 0.1085, 0.736, 0.2547], ["H", "2i", 0.1726, 0.08, 0.9869], ["H", "2i", 0.1795, 0.4758, 0.8443], ["H", "2i", 0.1792, 0.1556, 0.3283], ["H", "2i", 0.1982, 0.4015, 0.317], ["H", "2i", 0.2234, 0.124, 0.5336], ["H", "2i", 0.2817, 0.3282, 0.722], ["H", "2i", 0.2633, 0.4649, 0.0303], ["H", "2i", 0.3111, 0.5729, 0.1873], ["H", "2i", 0.3527, 0.9088, 0.5076], ["H", "2i", 0.4633, 0.8517, 0.9176], ["H", "2i", 0.4676, 0.6129, 0.0782], ["H", "2i", 0.4203, 0.9136, 0.107], ["H", "2i", 0.5141, 0.1207, 0.6907], ["O", "2i", 0.2245, 0.656, 0.3968]], "relaxed_in": "r²SCAN+rVV10", "before_relaxation": {"source": "a measured one from the Crystallography Open Database", "space_group": "P-1", "cell": {"a": 7.014, "b": 10.313, "c": 11.511, "alpha": 107.02, "beta": 91.22, "gamma": 100.85}, "sites": [["C", "2i", 0.0019, 0.2336, 0.0688], ["C", "2i", 0.0269, 0.1573, 0.8552], ["C", "2i", 0.0772, 0.1535, 0.9696], ["C", "2i", 0.0969, 0.7596, 0.16], ["C", "2i", 0.1215, 0.6811, 0.9449], ["C", "2i", 0.1732, 0.6776, 0.062], ["C", "2i", 0.1792, 0.5842, 0.8361], ["C", "2i", 0.2203, 0.2681, 0.4126], ["C", "2i", 0.2269, 0.3986, 0.4057], ["C", "2i", 0.2344, 0.2472, 0.5252], ["C", "2i", 0.2446, 0.5108, 0.5114], ["C", "2i", 0.2517, 0.3562, 0.6304], ["C", "2i", 0.2537, 0.4901, 0.6257], ["C", "2i", 0.254, 0.6076, 0.7364], ["C", "2i", 0.2543, 0.6502, 0.4993], ["C", "2i", 0.3104, 0.5899, 0.0814], ["C", "2i", 0.3114, 0.769, 0.6111], ["C", "2i", 0.3235, 0.7469, 0.7248], ["C", "2i", 0.3687, 0.9013, 0.6007], ["C", "2i", 0.4094, 0.8593, 0.8241], ["C", "2i", 0.4488, 0.0104, 0.6998], ["C", "2i", 0.4724, 0.9883, 0.8113], ["H", "2i", 0.0349, 0.2302, 0.1464], ["H", "2i", 0.0768, 0.1035, 0.7878], ["H", "2i", 0.1303, 0.7583, 0.2382], ["H", "2i", 0.1613, 0.0975, 0.9803], ["H", "2i", 0.161, 0.4928, 0.8369], ["H", "2i", 0.2064, 0.1937, 0.3418], ["H", "2i", 0.2195, 0.4131, 0.3298], ["H", "2i", 0.2321, 0.1584, 0.53], ["H", "2i", 0.2622, 0.3404, 0.7056], ["H", "2i", 0.2647, 0.4962, 0.0307], ["H", "2i", 0.3172, 0.5922, 0.1654], ["H", "2i", 0.3524, 0.9158, 0.5254], ["H", "2i", 0.4242, 0.8466, 0.9003], ["H", "2i", 0.4375, 0.6249, 0.0605], ["H", "2i", 0.4685, 0.9385, 0.1217], ["H", "2i", 0.4871, 0.0987, 0.6921], ["O", "2i", 0.2292, 0.6683, 0.4009]]}}, "values": {"formation_energy_eV_per_atom": -0.025, "energy_above_hull_meV_per_atom": 172, "cohesive_energy_eV_per_atom": 5.41, "band_gap_eV": 2.1, "gap_is_direct": true, "least_direct_gap_eV": 2.1, "density_g_per_cm3": 1.37, "volume_Å3_per_atom": 9.24, "magnetic_order": "none", "covalent_groups_of_non_metals_per_formula_unit": {"C22H16O": 1}, "dimensions_of_bonding": 0, "is_polar": false, "nearest_neighbours_Å": {"C–H": 1.08, "C–O": 1.23, "C–C": 1.36}, "neighbours": {"C1, C2, C3, C4, C7, C8, C9, C10, C12, C19, C20, C21 and C22": "1 H at 1.08 to 1.09 Å and 2 C at 1.36 to 1.46 Å (C–C–C 119 to 131°)", "C5, C6, C11, C13, C14, C17 and C18": "3 C at 1.36 to 1.50 Å", "C15": "1 O at 1.23 Å and 2 C at 1.47 Å", "C16": "3 H (2 at 1.09 and 1 at 1.10 Å) and 1 C at 1.50 Å", "H1, H2, H3, H4, H5, H6, H7, H8, H9, H10, H11, H12, H13, H14, H15 and H16": "1 C at 1.08 to 1.10 Å", "O": "1 C at 1.23 Å"}, "lowest_mixture_of_other_formulas": [{"formula": "C", "share_of_atoms": 0.474}, {"formula": "CH4", "space_group": "I-43m", "share_of_atoms": 0.449, "formation_energy_eV_per_atom": -0.258, "structure_is_from": "the Materials Project"}, {"formula": "H2O", "space_group": "R-3", "share_of_atoms": 0.077, "formation_energy_eV_per_atom": -1.067, "structure_is_from": "the Materials Project"}], "energy_above_that_mixture_meV_per_atom": 172}, "measured": ["Measured at an unlisted temperature: a = 7.014 Å, b = 10.313 Å, c = 11.511 Å, α = 107.02°, β = 91.22° and γ = 100.85° (Acta Crystallographica E, 2004; COD 2203917). The relaxed volume is 7.5% smaller. In the measured cell, the relaxed fractional coordinates put every atom but H within 0.24 Å of its measured place, and every H within 0.39 Å. A measured place of H is often rough, above all where it was found with X-rays, which hardly see H and put it too near the atom that it is bonded to."], "notes_on_the_results": {"notes": ["DFT reaches this structure both by itself and after a learned potential has taken the relaxation's first steps. No distortion of lower symmetry was looked for, except any that an order of spins or orbitals brings, so the crystal may be unstable against one.", "Its volume ends 8% smaller than in the measured structure from which it began. The calculation leaves out thermal and zero-point expansion.", "The strongest bonds, judged by their lengths, form separate C₂₂H₁₆O groups, and the shortest contact between those is H–H at 2.12 Å. Between atoms other than H it is C–O at 3.22 Å.", "No moments survive from a start with parallel spins.", "The band gap is direct, at the zone-boundary point k = (0, 0.5, 0). The conduction bands are as low at Γ, to within 0.01 eV. Here k is in the reciprocal axes of the conventional cell."]}, "run_times": {"relaxation_and_ground_state": ["The learned potential PET-MAD, first guess at the structure, which DFT may not use (78 atoms): 68 s on 4 vCPUs (Intel Xeon).", "r²SCAN+rVV10 single point, 2 runs (78 atoms, 12 k-points, spin-polarised): 11 to 13 s each on 16 vCPUs (AMD EPYC).", "r²SCAN+rVV10 relaxation, 4 runs (78 atoms): from 11 s (12 k-points, 2 steps) to 66 s (72 k-points, 2 steps) on 16 vCPUs, summing to 2.7 min.", "r²SCAN+rVV10 single point with band energies, 2 runs (78 atoms, 12 k-points): 17 s (bands at 38 k-points) and 72 s (bands at 88 k-points) on 16 vCPUs.", "Together these used 78 vCPU-minutes."]}}